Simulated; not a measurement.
{"formula": "MgCuAs", "space_group": "P4/nmm", "property": "point defect", "of": {"defect": "Li on Mg's site"}, "method": {"name": "r²SCAN supercell at one k-point, searched from several starting structures in PBEsol, corrected for its size, and set against HSE06's band edges", "program": "VASP 6.6.1, with our DFT code for the band edges and the permittivity, and pydefect 0.10.1 for the correction", "known_error": "Twenty-four acceptors' levels were 0.26 eV from measured ones on average, and mostly too deep; formation energies were 0.5 eV off for Schottky and Frenkel pairs, nearly all in halides, and a like calculation of neutral oxygen vacancies was 0.8 eV off."}, "notes": ["Charges from +1 to −1 were calculated, in a supercell of 48 atoms whose images lie 10.1 Å apart. There, at one mean-value k-point, away from Γ, VASP relaxed eight defect structures with PBEsol, and then, with r²SCAN, the best at each charge that the defect held. A relaxation stops, often at its first step in the second functional, once it is predicted to gain under 4 meV more in the first or 8 meV in the second, and that gain is counted. One that runs out of steps may have up to 50 meV left. The size correction (after Kumagai and Oba) uses a static permittivity of 22 to 26 by axis, from our DFT code's perturbation theory with r²SCAN. That functional gives this crystal a direct gap of only 0.12 eV, so the permittivity is a rough one, from a coarse k-mesh that avoids the points of high symmetry.", "Aligned by the mean electrostatic potential, HSE06's valence-band top lies 0.32 eV below r²SCAN's, and its conduction-band bottom 0.18 eV below r²SCAN's, whose gap is 0.10 eV with the supercell's settings. Unless it is said below, a deep level stays put while those edges move, so its depth changes by that edge's shift.", "Only the nearest neighbours are listed, so longer bonds may be left out.", "The remaining notes are on the crystal's structure and ground state.", "A real form can lie above another if it is made at high pressure or temperature. DFT can also misrank two forms, as r²SCAN puts rutile above anatase, and hcp Co above bcc."], "caution": "Some of these results are doubtful; see the notes after them.", "structure": {"origin_choice": 2, "cell": {"a": 3.961, "c": 6.266}, "sites": [["Mg", "2c", 0.25, 0.25, 0.3209], ["Cu", "2a", 0.75, 0.25, 0], ["As", "2c", 0.25, 0.25, 0.7466]], "relaxed_in": "r²SCAN", "starting_structure": "a calculated one from the Materials Project"}, "values": {"host_band_gap_eV": 0.23, "stable_charges": [0, -1], "transition_levels": [{"charges": "0/-1", "above_valence_band_eV": 0.01, "below_conduction_band_eV": 0.22, "kind": "shallow acceptor"}], "formation_energy_with_fermi_level_at_valence_band_top_eV": {"0": -0.23, "-1": -0.22}, "formation_energy_with_fermi_level_in_mid_gap_eV": -0.34, "growth_for_these_energies": {"favours_the_defect": "most", "chemical_potentials_from_elements_at_0_K_eV": {"Li": -1.34, "Mg": -1.28}, "in_equilibrium_with": ["the phases into which the crystal would decompose, in its place", "solid Mg₃As₂ from the Materials Project", "solid MgAs₄ from the Materials Project", "solid LiMgAs from the Materials Project"]}}, "ground_state": {"method": "r²SCAN", "program": "our DFT code", "energy_above_hull_meV_per_atom": 22, "magnetic_order": "none"}, "notes_on_the_results": {"notes": ["Its formation energy is below zero at every Fermi level, so either the crystal takes up this defect in bulk, or a competing phase that would limit it isn't listed.", "The level (0/−1) is shallow: no deeper state of its hole was found by a search that began in PBEsol, and a hydrogen-like model with a calculated band mass of 0.26 free-electron masses binds it by under 0.01 eV.", "At a charge of −1, it has 5 As at 2.64 to 2.85 Å and 4 Cu at 2.79 Å, where Mg had 5 As at 2.67 to 2.83 Å and 4 Cu at 2.82 Å.", "These energies put the crystal 22 meV per atom above its competing phases of other formulas, which is within the functional's error, so it is taken as level with them, which narrows the chemical potentials' range or fixes them.", "The remaining notes are on the crystal's structure and ground state.", "Another structure of this formula, in space group Pnma, lies 7 meV per atom below the crystal.", "In r²SCAN, a gap as narrow as this crystal's is often half the real one, or less."]}, "run_times": {"this_property": ["Our DFT code, r²SCAN single point (6 atoms, 96 k-points): 6 s on 4 vCPUs (AMD EPYC).", "Our DFT code, HSE06 single point with band energies, 2 runs (6 atoms, 245 k-points, bands at 5 k-points): 74 s to 1.7 min each on 16 vCPUs (AMD EPYC).", "Our DFT code, r²SCAN single point with band energies (6 atoms, 216 k-points, bands at 4 k-points): 7 s on 4 vCPUs (AMD EPYC).", "Our DFT code, r²SCAN DFPT permittivity and Born charges with their ground state (6 atoms, 108 k-points): 3.4 min on 4 vCPUs (AMD EPYC).", "Our DFT code, r²SCAN DFPT Γ-point phonons with their ground state (6 atoms, 108 k-points): 4.2 min on 4 vCPUs (AMD EPYC).", "pydefect, finite-size charge corrections, 7 runs: 2 s each on 4 vCPUs (AMD EPYC), summing to 14 s.", "Its runs, timed or not, include those on the perfect crystal, and any on an element, but not those behind its hull of competing phases."]}}